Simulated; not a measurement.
{"formula": "Ba2NBr", "space_group": "R-3m", "property": "orbital make-up of the electronic states", "method": {"name": "r²SCAN+rVV10, with Löwdin's projections of the states", "program": "our DFT code", "known_error": "In our tests on 61 crystals, our DFT code and VASP agreed within 0.05 eV on a centre and 1 point on a share nine times in ten, but another choice of orbitals often changes a share by 10 to 60% of itself, and typically moves a centre by 0.1 eV, or by 0.3 for an early metal's d and 0.7 for a metal's p."}, "notes": ["Our DFT code projects the states on free atoms' orbitals, made orthogonal by Löwdin's method, and our own script averages over energy, so counts and shares are approximate.", "A shell's centre is the mean energy of the middle 80% of its filled states, over all its element's atoms, and its marks are the means around their 10% and 90% points. Its count includes its share of the bonds, so a formally empty shell has one too.", "What a shell has below the lowest energy that is counted, as in the 2s bands of N, O and F, is left out, so its count can be short.", "Energies are from the valence-band top, and states are counted down to −12 eV, or −17 for Ba 5p. A shell may have gaps between its marks, so its centre is a mean and needn't be a level. Weight in a distant band can pull a mark far out, and the centre too.", "The shares of the highest filled and the lowest empty state are means over any states that are degenerate with them. Those within 0.3 eV can differ, since a flatter band nearby can outweigh that state.", "The rest of the states lies in shells that aren't named, such as most elements' outer s, or in no orbital, as between the atoms. Most metals' empty p shells aren't projected on, so their neighbours' counts and shares take in part of that weight.", "The empty d shell of Ba is projected on for the shares, and not for the counts.", "The d shell of Ba is wide enough to take in part of the neighbours' states, so its weight in the filled states can be too high.", "These states are calculated without spin–orbit coupling, which would split Ba 5p and Br 4p.", "The remaining notes are on the crystal's structure and ground state.", "A real form can lie above another if it is made at high pressure or temperature. DFT can also misrank two forms, as r²SCAN puts rutile above anatase, and hcp Co above bcc.", "The gap in r²SCAN+rVV10 is typically 20 to 30% too narrow, by our tests."], "structure": {"cell": {"a": 4.11, "c": 23.607}, "sites": [["Ba", "6c", 0, 0, 0.2714], ["N", "3a", 0, 0, 0], ["Br", "3b", 0, 0, 0.5]], "relaxed_in": "r²SCAN+rVV10", "starting_structure": "a calculated one from the Materials Project"}, "values": {"filled_shells": {"Ba 5p": {"electrons_per_atom": 6.0, "centre_eV": -12.64, "lower_mark_eV": -13.7, "upper_mark_eV": -11.7}, "N 2p": {"electrons_per_atom": 4.8, "centre_eV": -0.5, "lower_mark_eV": -0.9, "upper_mark_eV": -0.2}, "Br 4p": {"electrons_per_atom": 5.7, "centre_eV": -4.18, "lower_mark_eV": -4.7, "upper_mark_eV": -3.5}}, "shares_within_0.3_eV_of_the_valence_band_top_percent": {"N 2p": 73, "Ba 5d": 18, "Br 4p": 1, "the rest": 8}, "shares_within_0.3_eV_of_the_conduction_band_bottom_percent": {"Ba 5d": 95, "Br 4p": 1, "N 2p": 1, "the rest": 4}, "shares_of_the_highest_filled_state_percent": {"N 2p": 77, "Ba 5d": 11, "Br 4p": 3, "the rest": 9}, "shares_of_the_lowest_empty_state_percent": {"Ba 5d": 96, "the rest": 4}}, "ground_state": {"method": "r²SCAN+rVV10", "program": "our DFT code", "energy_above_hull_meV_per_atom": 7, "magnetic_order": "none"}, "notes_on_the_results": {"notes": ["The highest energy at which Ba 5p holds most of the states is −12.12 eV, and the next band begins 1.45 eV above that.", "The remaining notes are on the crystal's structure and ground state.", "The crystal lies 7 meV per atom above another structure of this formula, one from our own calculations in space group P-3m1."]}, "run_times": {"this_property": ["Our DFT code, r²SCAN+rVV10 single point with density of states, 2 runs (4 atoms, 7×7×7 k-mesh, 16×16×16 k-mesh for the density of states): 9 to 10 s each on 16 vCPUs (AMD EPYC).", "Of these, the runs added for the analysis of the shells (methods run: r²SCAN+rVV10) used 2.7 vCPU-minutes.", "Of these, the runs added for the analysis of the band edges (methods run: r²SCAN+rVV10) used 2.4 vCPU-minutes.", "A calculation may also rest on runs that weren't added for it."]}}